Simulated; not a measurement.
{"formula": "Li3Ce2ThSe6", "space_group": "C2/m", "property": "band gap", "method": {"name": "HSE06, without phonons or spin–orbit coupling", "program": "dft", "known_error": "In our tests HSE06 left no gap in two magnets that are measured to have one of about 1 eV or more."}, "notes": ["The calculation keeps the crystal's symmetry, so it could miss a gap that needs orbitals or charges to order, or atoms to pair.", "The remaining notes are on the crystal's structure and ground state.", "r²SCAN leaves the 4f electron of trivalent Ce at the Fermi level, which can make an insulator a metal. A partly filled 4f shell has several states in r²SCAN, and a calculation can end in one that is up to 0.1 eV per atom above the lowest.", "r²SCAN can give a metal moments that are too large, or that the real one lacks, and can choose the wrong order."], "caution": "The crystal's structure or ground state is in some doubt; see the notes after the results.", "values": {"band_gap_eV": 0.0}, "structure": {"cell": {"a": 7.291, "b": 12.635, "c": 6.982, "beta": 110.36}, "sites": [["Li", "2a", 0, 0, 0], ["Li", "4g", 0, 0.3368, 0], ["Ce", "4h", 0, 0.1672, 0.5], ["Th", "2d", 0, 0.5, 0.5], ["Se", "4i", 0.2599, 0, 0.7602], ["Se", "8j", 0.2492, 0.163, 0.237]], "relaxed_in": "r²SCAN", "starting_structure": "a calculated one from the Alexandria database"}, "ground_state": {"method": "r²SCAN", "program": "dft", "energy_above_hull_meV_per_atom": 38, "band_gap_eV": 0.0, "band_gap_with_spin_orbit_eV": 0.0, "magnetic_order": "antiferromagnetic", "kind_of_order_is_decided_in_this_method": false}, "notes_on_the_results": {"notes": ["The remaining notes are on the crystal's structure and ground state.", "The magnetic order is undecided, since the states that were compared may fill their orbitals differently.", "The ground state's Fermi level lies about 0.4 eV above a gap of about 0.4 eV, with 2 electrons between them for every 24 atoms."]}, "run_times": {"this_property": ["HSE06 single point with band energies, 2 runs (24 atoms, 18 k-points, bands at 13 k-points, spin-polarised): 26 to 37 min each on 32 vCPUs (Intel Xeon).", "PBEsol+U single point, with its SCF unconverged (24 atoms, 4 k-points, spin-polarised): 16 min on 4 vCPUs (Intel Xeon).", "PBEsol+U single point, with its SCF unconverged (24 atoms, 4 k-points, spin-polarised): 6.2 min on 16 vCPUs (Intel Xeon).", "PBEsol+U single point (24 atoms, 4 k-points, spin-polarised): 12 min on 16 vCPUs (Intel Xeon).", "PBEsol+U single point (24 atoms, 4 k-points, spin-polarised): 39 s on 4 vCPUs (Intel Xeon).", "PBEsol+U search for the lowest filling of the orbitals (24 atoms, 4 k-points, spin-polarised, light settings): 13 min on 4 vCPUs (Intel Xeon).", "Together these used 40 vCPU-hours."]}}